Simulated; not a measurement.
{"formula": "Sr4SbS2", "space_group": "Cmcm", "property": "effective masses", "method": {"name": "r²SCAN+rVV10 without spin–orbit coupling or phonons, as the bare bands' conductivity masses, averaged over each edge's carriers at 300 K", "program": "The DFT code and BoltzTraP2 26.3.1", "known_error": "We have no test on magnets or on bands as narrow as its holes', whose masses depend strongly on the functional, and whose real carriers often hop as small polarons."}, "notes": ["A carrier's mass is the harmonic mean over directions.", "The distance to the next band is the least at one k-point, among the states within 0.1 eV of the edge.", "The moments are held in their order, which a real crystal may have lost at 300 K. Another order, even of nearly the same energy, can halve or double a heavy mass.", "The remaining notes are on the crystal's structure and ground state.", "r²SCAN+rVV10 can choose the wrong magnetic order, or give one to a crystal that really has none."], "caution": "The crystal's structure or ground state is in some doubt; see the notes after the results.", "values": {"electron_mass_mₑ": 0.39, "electron_masses_by_direction_mₑ": {"along a": 0.25, "along b": 0.39, "along c": 0.91}, "electron_density_of_states_mass_mₑ": 0.42, "effective_density_of_conduction_states_at_300_K_per_cm3": 6.7e+18, "distance_to_the_next_conduction_band_of_its_spin_eV": 0.18, "hole_mass_mₑ": 6.9, "hole_masses_by_direction_mₑ": {"along c": 3.9, "along b": 8.2, "along a": 17}, "hole_density_of_states_mass_mₑ": 7.7, "effective_density_of_valence_states_at_300_K_per_cm3": 5.3e+20, "distance_to_the_next_valence_band_of_its_spin_eV": 0.0}, "structure": {"cell": {"a": 4.446, "b": 14.096, "c": 14.455}, "sites": [["Sr", "4a", 0, 0, 0], ["Sr", "4c", 0, 0.4402, 0.25], ["Sr", "8f", 0, 0.2679, 0.621], ["Sb", "4c", 0, 0.1124, 0.25], ["S", "8f", 0, 0.3671, 0.0558]], "relaxed_in": "r²SCAN+rVV10", "starting_structure": "a calculated one from the Alexandria database"}, "ground_state": {"method": "r²SCAN+rVV10", "program": "dft", "energy_above_hull_meV_per_atom": 68, "magnetic_order": "antiferromagnetic"}, "notes_on_the_results": {"notes": ["The magnetic cell is twice as large as the crystal's primitive cell. That folds the bands, so the next band can be the same one, brought from another wavevector.", "The remaining notes are on the crystal's structure and ground state.", "In r²SCAN+rVV10, a gap as narrow as this crystal's is often half the real one, or less."]}, "run_times": {"this_property": ["r²SCAN+rVV10 single point with band energies, 7 runs (28 atoms, 96 k-points, spin-polarised): from 29 s (bands at 1 k-point) to 5.4 min (bands at 320 k-points) on 16 vCPUs (AMD EPYC), summing to 20 min.", "BoltzTraP2, band interpolation and Boltzmann transport (28 atoms, 12 bands, 551 irreducible k-points): 10 s on 4 vCPUs (AMD EPYC).", "Together these used 5.3 vCPU-hours."]}}